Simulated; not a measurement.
{"formula": "CaZnF4", "space_group": "I4_1/a", "property": "spin–orbit splittings at the band edges", "method": {"name": "r²SCAN with spin–orbit coupling", "program": "dft", "known_error": "In our tests on 11 semiconductors with no atom heavier than tellurium, r²SCAN's split-off energies were typically 5% under the measured ones (in Carrier and Wei, arXiv:cond-mat/0403409), while its gaps are usually too narrow, and its spin splittings have had only one test against measurement (Sakano et al., arXiv:1205.3005)."}, "notes": ["The bands, and so the gap, were made self-consistent with spin–orbit coupling, with no atom moved.", "The crystal has an inversion, which with time reversal keeps every level twofold, so no band's spins are split.", "The remaining notes are on the crystal's structure and ground state.", "The gap of a halide in r²SCAN is typically 25 to 35% too narrow, by our tests."], "caution": "The crystal's structure or ground state is in some doubt; see the notes after the results.", "values": {"r²SCAN_gap_without_the_coupling_eV": 6.05, "r²SCAN_gap_with_the_coupling_eV": 6.05, "valence_top_at": "Γ", "conduction_bottom_at": "Γ", "valence_spin_splitting_meV": 0, "valence_spin_splitting_coefficient_α_eV_Å": 0, "conduction_spin_splitting_meV": 0, "conduction_spin_splitting_coefficient_α_eV_Å": 0}, "structure": {"origin_choice": 2, "cell": {"a": 5.257, "c": 10.987}, "sites": [["Ca", "4a", 0, 0.25, 0.125], ["Zn", "4b", 0, 0.25, 0.625], ["F", "16f", 0.1794, 0.0096, 0.2857]], "relaxed_in": "r²SCAN", "starting_structure": "a measured one from the Crystallography Open Database"}, "ground_state": {"method": "r²SCAN", "program": "dft", "energy_above_hull_meV_per_atom": 13, "magnetic_order": "none"}, "notes_on_the_results": {"notes": ["Without the coupling, neither edge is a threefold level that lies clear of the other bands, so no split-off energy is given.", "The remaining notes are on the crystal's structure and ground state.", "Learned potentials relaxed some other structures of this formula and put them higher, and DFT didn't calculate them, so one may still be lower."]}, "run_times": {"this_property": ["r²SCAN+SOC single point with band energies (12 atoms, 75 k-points, with a search for the band edges): 51 s on 16 vCPUs (AMD EPYC)."]}}